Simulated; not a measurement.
{"series": "A free film of cubic (Fm-3m) ZrO2 with (110) faces, 8 layers of cations thick, at its crystal's own lattice, with both faces ended alike", "what_changes": "the ending", "about": "These values are gathered from the members' own records, and the series may have further members that aren't given here. A pair of members is compared in the methods that have both. The methods disagree on it if two put it in opposite orders, each by more than any stated margin, and it's otherwise too close to tell if one is within that margin. Signs are counted likewise. A percentage is null where the mean size is within the margin. Agreement between methods doesn't show that they're right.", "quantities": [{"quantity": "the film's gap, in eV", "methods_and_checks": [{"for": ["bare"], "about": "Single points, in VASP unless another code is named, on r²SCAN+rVV10 structures that the learned potential PET-MAD searched, at 0 K with static nuclei. One-shot HSE06 is HSE06's energy and levels on r²SCAN+rVV10's orbitals, without self-consistency. The crystals' ionisation energies in HSE06, one-shot or self-consistent, against 9 from photoemission on oxides and GaN: 7% off on average (our mark is 10%), and 3 are too large in size; the changes between them are 71% off (mark 50%), and 24 of 27 go the right way. This missed our marks. A search with twice the effort, from another seed, found a lower form, by over 0.02 J/m², in 0 of 40 bare films that keep their phase. The largest gain was 0.00 J/m², or 0% of their mean surface energy. The records give the forms so found, but a film with no such start may have missed as much. One-shot gaps are wider than self-consistent ones by 10% in TiO2, 32% in CeO2, and within 5% of them in our other compounds that had both."}, {"for": ["2 × (H2O taken up) on each face", "3 × (H2O taken up) on each face"], "about": "Single points, in VASP unless another code is named, on r²SCAN+rVV10 structures that the learned potential PET-MAD searched, at 0 K with static nuclei. One-shot HSE06 is HSE06's energy and levels on r²SCAN+rVV10's orbitals, without self-consistency. The crystals' ionisation energies in HSE06, one-shot or self-consistent, against 9 from photoemission on oxides and GaN: 7% off on average (our mark is 10%), and 3 are too large in size; the changes between them are 71% off (mark 50%), and 24 of 27 go the right way. This missed our marks. A search with twice the effort, from another seed, found a lower form, by over 0.02 J/m², in 3 of 34 films with an ending or moved ions that keep their phase. The largest gain was 0.09 J/m², or 8% of their mean surface energy. The records give the forms so found, but a film with no such start may have missed as much. With hydrogen on the faces, the levels depend on which of several nearly tied arrangements is lowest. In 33 of our first 94 watered films with several forms, those within 0.1 eV of each other differed by over 0.5 eV in the vacuum's step, and by up to 1.9 eV, or 30% of an ionisation energy. One-shot gaps are wider than self-consistent ones by 10% in TiO2, 32% in CeO2, and within 5% of them in our other compounds that had both."}], "members": [{"member": "bare", "note": "It has left its phase, as it was cut.", "r²SCAN+rVV10": 3.7, "one-shot HSE06": 4.87, "HSE06": 4.76}, {"member": "2 × (H2O taken up) on each face", "note": "It has left its phase, as it was cut, and its middle fits the polar orthorhombic (Pca2₁) crystal.", "r²SCAN+rVV10": 4.49, "one-shot HSE06": 5.72}, {"member": "3 × (H2O taken up) on each face", "note": "It has left its phase, as it was cut, and its middle fits the polar orthorhombic (Pca2₁) crystal. Some of its molecules are on no cation, and its levels depend on how those are turned, so they aren't compared."}], "agreement": {"margin": 0.05, "all methods": {"on_each_member's_sign": {"agree": 2, "disagree": 0}, "on_each_pair's_order": {"agree": 1, "disagree": 0}}, "one-shot HSE06 against r²SCAN+rVV10": {"on_each_member's_sign": {"agree": 2, "disagree": 0}, "on_each_pair's_order": {"agree": 1, "disagree": 0}, "mean_difference": 1.2, "mean_absolute_difference_as_percent_of_the_mean_size": 29.3, "mean_absolute_difference_in_changes_between_members_as_percent_of_their_mean_size": 7.6}}}, {"quantity": "the film's energy over the compound's usual crystal, against free H2O at 0 K, in meV per cation", "methods_and_checks": ["Single points, in VASP unless another code is named, on r²SCAN+rVV10 structures that the learned potential PET-MAD searched, at 0 K with static nuclei. One-shot HSE06 is HSE06's energy and levels on r²SCAN+rVV10's orbitals, without self-consistency. r²SCAN+rVV10's adsorption energies of water, with no vibrations, against 10 heats measured on oxides' powders: 39% off on average (our mark is 25%), and 10 are too large in size; the changes between them are 59% off (mark 50%), and 26 of 33 go the right way. This missed our marks. r²SCAN+rVV10's adsorption energies of water and ammonia, with no vibrations, against 6 from thermal desorption off single faces of TiO2 and MgO: 24% off on average (our mark is 25%), and 5 are too large in size; the changes between them are 40% off (mark 50%), and 6 of 6 go the right way. This met our marks. r²SCAN+rVV10's surface energies with water, against 7 measured on powders: 62% off on average (our mark is 25%), and 0 are too large in size; the changes between them are 92% off (mark 50%), and 13 of 17 go the right way. This missed our marks. A search with twice the effort, from another seed, found a lower form, by over 0.02 J/m², in 3 of 34 films with an ending or moved ions that keep their phase. The largest gain was 0.09 J/m², or 8% of their mean surface energy. The records give the forms so found, but a film with no such start may have missed as much."], "members": [{"member": "2 × (H2O taken up) on each face", "note": "It has left its phase, as it was cut, and its middle fits the polar orthorhombic (Pca2₁) crystal.", "r²SCAN+rVV10": 114.7, "r²SCAN": 98.5, "PBEsol": 74.4, "LDA": 22.9, "one-shot HSE06": 107.0}, {"member": "3 × (H2O taken up) on each face", "note": "It has left its phase, as it was cut, and its middle fits the polar orthorhombic (Pca2₁) crystal. Some of its molecules are on no cation, and its levels depend on how those are turned, so they aren't compared.", "r²SCAN+rVV10": -22.9, "r²SCAN": -21.0, "PBEsol": -36.8, "LDA": -136.1, "one-shot HSE06": 9.8}], "agreement": {"margin": 3.0, "all methods": {"on_each_member's_sign": {"agree": 1, "disagree": 1}, "on_each_pair's_order": {"agree": 1, "disagree": 0}}, "r²SCAN against r²SCAN+rVV10": {"on_each_member's_sign": {"agree": 2, "disagree": 0}, "on_each_pair's_order": {"agree": 1, "disagree": 0}, "mean_difference": -7.15, "mean_absolute_difference_as_percent_of_the_mean_size": 13.2, "mean_absolute_difference_in_changes_between_members_as_percent_of_their_mean_size": 13.2}, "PBEsol against r²SCAN+rVV10": {"on_each_member's_sign": {"agree": 2, "disagree": 0}, "on_each_pair's_order": {"agree": 1, "disagree": 0}, "mean_difference": -27.1, "mean_absolute_difference_as_percent_of_the_mean_size": 39.4, "mean_absolute_difference_in_changes_between_members_as_percent_of_their_mean_size": 19.2}, "LDA against r²SCAN+rVV10": {"on_each_member's_sign": {"agree": 2, "disagree": 0}, "on_each_pair's_order": {"agree": 1, "disagree": 0}, "mean_difference": -102.0, "mean_absolute_difference_as_percent_of_the_mean_size": 149.0, "mean_absolute_difference_in_changes_between_members_as_percent_of_their_mean_size": 15.6}, "one-shot HSE06 against r²SCAN+rVV10": {"on_each_member's_sign": {"agree": 1, "disagree": 1}, "on_each_pair's_order": {"agree": 1, "disagree": 0}, "mean_difference": 12.5, "mean_absolute_difference_as_percent_of_the_mean_size": 29.4, "mean_absolute_difference_in_changes_between_members_as_percent_of_their_mean_size": 29.4}}}]}